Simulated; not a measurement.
{"formula": "Ta2Al", "space_group": "P4_2/mnm", "property": "relaxed structure and ground state", "method": {"name": "PBE", "program": "VASP 6.6.1", "in_general": "The crystal is relaxed with density functional theory in VASP, a plane-wave PAW code, using PBE, a GGA functional, with spin. DFT starts from a learned potential's guess (PET-MAD or PET-OMat) where that lies near the starting structure, and from the starting structure too where the guess goes far. A few collinear magnetic orders are tried wherever a moment survives, and the relaxation keeps the starting symmetry unless such an order lowers it. All this is at 0 K, for perfectly ordered crystals, without zero-point energy, spin–orbit coupling, a Hubbard U or long-range dispersion forces. VASP gives the energies, forces and stresses, and our own optimiser moves the atoms and the cell, with the stress corrected for the finite cutoff."}, "values": {"volume_Å3_per_atom": 17.18, "density_g_per_cm3": 12.53, "formation_energy_eV_per_atom": -0.251, "band_gap_eV": 0.0, "magnetic_order": "none"}, "structure": {"cell": {"a": 9.939, "c": 5.218}, "sites": [["Ta", "4f", 0.3978, 0.3978, 0], ["Ta", "8i", 0.1293, 0.4642, 0], ["Ta", "8j", 0.1815, 0.1815, 0.2517], ["Al", "2a", 0, 0, 0], ["Al", "8i", 0.0664, 0.7373, 0]], "relaxed_in": "PBE", "starting_structure": "a calculated one from the Materials Project", "before_relaxation": {"space_group": "P4_2/mnm", "cell": {"a": 9.905, "c": 5.195}, "sites": [["Ta", "4f", 0.398, 0.398, 0], ["Ta", "8i", 0.1292, 0.4642, 0], ["Ta", "8j", 0.1814, 0.1814, 0.2518], ["Al", "2a", 0, 0, 0], ["Al", "8i", 0.0664, 0.7376, 0]]}}, "notes_on_the_results": {"notes": ["Relaxed Ta₂Al: space group P4_2/mnm, 30 atoms in the primitive cell, 17.18 Å³ per atom, 12.53 g/cm³", "Neighbours: Ta1 has 9 Ta at 2.75 to 3.31 Å and 6 Al (2 at 2.98 and 4 at 3.08 Å). Ta2 has 10 Ta (2 at 2.67 to 2.75 and 8 at 3.14 to 3.22 Å) and 4 Al (2 at 2.79 and 2 at 2.84 Å). Ta3 has 9 Ta (2 at 2.59 to 2.63 and 7 at 3.14 to 3.31 Å) and 5 Al (3 at 2.87 and 2 at 2.91 Å). Al1 has 4 Al at 2.69 Å and 8 Ta (4 at 2.87 and 4 at 2.98 Å) [icosahedron]. Al2 has 2 Al at 2.69 and 2.76 Å and 10 Ta at 2.79 to 3.08 Å [icosahedron].", "Formation energy: −0.251 eV per atom, from bcc Ta (space group Im-3m) and fcc Al (space group Fm-3m).", "Magnetism: no moments. No lower state came from starting with parallel spins.", "Band gap (PBE): none, so it is a metal. The density of states at the Fermi level, averaged over about 0.1 eV, is 0.58 per eV per atom."]}, "run_times": {"this_calculation": ["The learned potential PET-MAD, first guess at the structure, which DFT may not use (30 atoms): 12 s on 4 vCPUs (Intel Xeon).", "VASP, PBE single point, 4 runs (30 atoms): from 76 s (12 k-points, spin-polarised, light settings) to 6.0 min (54 k-points, light settings) on 32 vCPUs, summing to 13 min.", "The learned potential PET-OMat, finite-difference Hessian to precondition DFT's relaxation (30 atoms): 15 s on 4 vCPUs (AMD EPYC).", "VASP, PBE relaxation (30 atoms, 54 k-points, 4 steps): 7.2 min on 32 vCPUs (AMD EPYC).", "VASP, PBE single point with band energies (30 atoms, 80 k-points, bands at 54 k-points): 10 min on 32 vCPUs (Intel Xeon).", "Together these used 16 vCPU-hours."]}}